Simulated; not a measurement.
{"material": "amorphous Al₀.₈Er₀.₂O₁.₅ on monolayer WSe₂", "family": "amorphous insulators on monolayer channels", "design": {"channel": "WSe2", "host": "Al", "guest": "Er", "share": 0.2, "nitrogen": 0}, "what": "one cell of amorphous Al₀.₈Er₀.₂O₁.₅", "formula": "Al37Er9O69", "method": "Quenched from the melt with the learned potential PET-MAD, which also gave the vibrations, and relaxed with its cell in r²SCAN (our DFT code). The gap with vibrations is from one snapshot, so its difference from the gap at rest is noisy. A gap is at Γ. It passes over one filled level for every 20 anions, and up to as many empty ones that are spread over fewer than ten atoms. Our DFT code is version 0.2.0, and VASP is version 6.6.1, in our patched build r10. PET-MAD gives forces in two ways, as the gradient of its energy and by a quicker direct prediction, which needn't agree with it. This cell was quenched with the gradient, and the glasses in the method's own check against measurements with the direct forces. The optical permittivity is from r²SCAN in VASP.", "check_against_measurements": {"summary": "This method failed its check, against 20 barriers for holes by photoemission on MoS₂ and WS₂ of one or more layers. A change of insulator was 1.31 eV off (root mean square), where 0.5 was allowed and predicting no change gives 1.28. The values were 1.0 eV off, and the worst, one each of TiO₂ and ZnO, 2.5 eV. Three changes of channel on silica were 0.95 eV off, against 0.57. Six conduction edges by internal photoemission were from 0.4 eV too low to 1.4 eV too high. These figures are from before hydrogen was tethered to the anions in the melt. The channel's gap, which the barrier for electrons subtracts, is unchecked, as are the density, the permittivity and the bonds.", "properties": {}}, "known_limit": "Where our DFT code holds a lanthanide's 4f shell in the core, it uses pslibrary's PAW files with an added f projector. That projector was set by agreement with VASP, so a repeat in VASP isn't wholly independent.", "caveats": ["The learned potential treated Er as Y. DFT has Er with its 4f shell in the core, so the edges leave out any 4f levels.", "By our own rule, a cell is partly crystallised if its cations' strongest Bragg peak is over half a perfect crystal's. Glassy ones have 0.15 to 0.4 of it, and some lie between.", "The hybrid's gaps of these glasses can miss those of real films by about 2 eV either way. Silica's is 9.9 eV against a measured 8.9 (Afanas'ev and Stesmans, 2000)."], "quench_ps": 13.8, "partly_crystallised": false, "density_g_cm3": 4.273, "optical_permittivity_zz": 2.875, "gap_ev": {"r2scan": 4.171, "hse06": 5.246, "dielectric_dependent_pbe0": 6.945, "dielectric_dependent_pbe0_with_vibrations": 6.439}, "cations": {"Al": {"anions_around": 4.351, "median_bond_angstrom": 1.788}, "Er": {"anions_around": 7.0, "median_bond_angstrom": 2.339}}, "largest_force_left_ev_angstrom": 0.009, "structure_from_learned_potential": {"lattice_angstrom": [[11.26, 0.0, 0.0], [0.0, 11.26, 0.0], [0.0, 0.0, 11.26]], "sites_fractional": [["O", 0.7057, 0.4869, 0.8217], ["Al", 0.0142, 0.8872, 0.8992], ["Al", 0.7146, 0.3634, 0.9309], ["O", 0.0856, 0.5224, 0.5317], ["O", 0.4639, 0.8646, 0.9742], ["O", 0.508, 0.1526, 0.5461], ["O", 0.595, 0.3396, 0.3386], ["Al", 0.0864, 0.6073, 0.8361], ["O", 0.036, 0.6954, 0.1729], ["O", 0.4048, 0.1865, 0.3087], ["O", 0.5933, 0.9061, 0.5076], ["O", 0.8793, 0.3442, 0.4176], ["O", 0.2353, 0.0519, 0.074], ["O", 0.4628, 0.5361, 0.7495], ["O", 0.6164, 0.2101, 0.1421], ["Al", 0.5005, 0.5423, 0.5906], ["Er", 0.4588, 0.9992, 0.3889], ["O", 0.727, 0.2261, 0.5511], ["O", 0.3018, 0.4418, 0.9255], ["Er", 0.4797, 0.7886, 0.1419], ["Al", 0.8773, 0.2743, 0.5633], ["Al", 0.1786, 0.6727, 0.1115], ["Al", 0.597, 0.2758, 0.4902], ["Er", 0.0695, 0.175, 0.1007], ["Al", 0.4672, 0.9733, 0.8685], ["O", 0.2831, 0.2295, 0.5145], ["Al", 0.2612, 0.2465, 0.3424], ["Al", 0.8346, 0.5307, 0.7487], ["Al", 0.6448, 0.5779, 0.0953], ["O", 0.1924, 0.2169, 0.9227], ["O", 0.3381, 0.0586, 0.8354], ["O", 0.0202, 0.4717, 0.2509], ["O", 0.5099, 0.5695, 0.9997], ["O", 0.7157, 0.9969, 0.0615], ["O", 0.7069, 0.0863, 0.3152], ["Al", 0.2246, 0.939, 0.1774], ["O", 0.5105, 0.3777, 0.5672], ["O", 0.2464, 0.4119, 0.3662], ["O", 0.0437, 0.8291, 0.3784], ["Al", 0.308, 0.493, 0.7477], ["O", 0.5474, 0.1039, 0.9118], ["Al", 0.9513, 0.9934, 0.579], ["O", 0.1318, 0.4392, 0.7713], ["O", 0.048, 0.2738, 0.5802], ["Al", 0.4966, 0.2744, 0.22], ["O", 0.9031, 0.6338, 0.428], ["O", 0.623, 0.553, 0.4753], ["O", 0.3482, 0.3219, 0.7379], ["Al", 0.5528, 0.4999, 0.8616], ["Al", 0.6321, 0.0599, 0.1784], ["Al", 0.1568, 0.3676, 0.9156], ["Al", 0.3043, 0.7932, 0.4085], ["O", 0.1214, 0.6065, 0.9853], ["O", 0.8899, 0.411, 0.6589], ["O", 0.207, 0.6701, 0.4139], ["Al", 0.9094, 0.4909, 0.364], ["O", 0.7465, 0.461, 0.0524], ["Al", 0.6299, 0.5004, 0.3336], ["Al", 0.4909, 0.8372, 0.6107], ["O", 0.4212, 0.3492, 0.1122], ["O", 0.3373, 0.5249, 0.5793], ["Er", 0.1968, 0.8226, 0.7073], ["Er", 0.7793, 0.2884, 0.2446], ["O", 0.7762, 0.493, 0.2759], ["O", 0.3409, 0.8453, 0.5588], ["Al", 0.3792, 0.4854, 0.0581], ["Al", 0.922, 0.7878, 0.6897], ["O", 0.0479, 0.7676, 0.5965], ["O", 0.5607, 0.3516, 0.9083], ["O", 0.4404, 0.7935, 0.3411], ["O", 0.8189, 0.6679, 0.6761], ["O", 0.7604, 0.0284, 0.8155], ["Al", 0.2307, 0.5244, 0.4714], ["O", 0.8288, 0.886, 0.5878], ["Al", 0.0471, 0.6925, 0.4617], ["O", 0.0708, 0.9654, 0.2097], ["Al", 0.402, 0.2675, 0.605], ["O", 0.0168, 0.7473, 0.8141], ["O", 0.5132, 0.9714, 0.2088], ["Er", 0.9489, 0.5376, 0.0621], ["O", 0.2694, 0.7948, 0.1383], ["O", 0.2271, 0.6387, 0.7632], ["O", 0.94, 0.5392, 0.8612], ["Er", 0.4008, 0.2405, 0.9125], ["O", 0.9711, 0.9392, 0.744], ["Al", 0.2053, 0.0533, 0.9173], ["O", 0.8409, 0.8849, 0.234], ["O", 0.5249, 0.9331, 0.7275], ["Al", 0.9077, 0.0775, 0.8035], ["O", 0.1694, 0.9028, 0.885], ["Al", 0.8536, 0.0343, 0.2952], ["O", 0.2639, 0.5432, 0.155], ["O", 0.2572, 0.9367, 0.3411], ["O", 0.1124, 0.0133, 0.5594], ["O", 0.5482, 0.6966, 0.614], ["O", 0.5531, 0.5694, 0.2204], ["Al", 0.0474, 0.417, 0.639], ["Al", 0.0977, 0.9856, 0.382], ["Al", 0.7846, 0.8552, 0.0841], ["Al", 0.1699, 0.4312, 0.2278], ["O", 0.0116, 0.0641, 0.9233], ["Al", 0.6982, 0.0989, 0.9387], ["O", 0.1425, 0.142, 0.371], ["O", 0.6922, 0.7278, 0.0906], ["Er", 0.7192, 0.7265, 0.5138], ["O", 0.9032, 0.1522, 0.2018], ["O", 0.7868, 0.229, 0.9335], ["O", 0.1963, 0.2826, 0.198], ["Er", 0.6752, 0.039, 0.6327], ["Al", 0.9895, 0.8292, 0.231], ["O", 0.8957, 0.1287, 0.652], ["O", 0.0469, 0.3718, 0.0263], ["Al", 0.143, 0.1656, 0.5272], ["O", 0.917, 0.8431, 0.0108], ["O", 0.9389, 0.0321, 0.4234]]}, "structure_after_r2scan": {"lattice_angstrom": [[11.272, 0.01, 0.034], [0.01, 10.899, -0.03], [0.034, -0.03, 11.412]], "sites_fractional": [["O", 0.7077, 0.4932, 0.8293], ["Al", 0.0064, 0.8942, 0.9007], ["Al", 0.7171, 0.3583, 0.9263], ["O", 0.0874, 0.5301, 0.5374], ["O", 0.4723, 0.8492, 0.9719], ["O", 0.5064, 0.1467, 0.5382], ["O", 0.5929, 0.3393, 0.3364], ["Al", 0.0881, 0.6105, 0.8359], ["O", 0.0409, 0.6933, 0.1741], ["O", 0.4055, 0.1844, 0.305], ["O", 0.5963, 0.9025, 0.5083], ["O", 0.8649, 0.351, 0.4145], ["O", 0.2393, 0.0503, 0.0783], ["O", 0.4622, 0.5352, 0.7518], ["O", 0.6233, 0.2141, 0.1401], ["Al", 0.5013, 0.5426, 0.5939], ["Er", 0.4721, 0.9957, 0.3833], ["O", 0.7256, 0.2204, 0.5472], ["O", 0.302, 0.4389, 0.9233], ["Er", 0.482, 0.7824, 0.1414], ["Al", 0.8723, 0.2794, 0.5595], ["Al", 0.1814, 0.6743, 0.1084], ["Al", 0.5979, 0.2717, 0.4845], ["Er", 0.0659, 0.1699, 0.0975], ["Al", 0.4756, 0.963, 0.8702], ["O", 0.2848, 0.2389, 0.5119], ["Al", 0.2616, 0.2466, 0.3381], ["Al", 0.8346, 0.5354, 0.7536], ["Al", 0.6473, 0.5677, 0.1021], ["O", 0.1922, 0.2086, 0.9207], ["O", 0.3469, 0.0496, 0.8382], ["O", 0.0083, 0.4671, 0.2445], ["O", 0.5121, 0.5641, 0.0029], ["O", 0.7222, 0.9938, 0.0601], ["O", 0.7046, 0.0863, 0.3132], ["Al", 0.2295, 0.9408, 0.1861], ["O", 0.5174, 0.3761, 0.5693], ["O", 0.2394, 0.4151, 0.3619], ["O", 0.044, 0.8304, 0.3811], ["Al", 0.3085, 0.4918, 0.7471], ["O", 0.5474, 0.0985, 0.9227], ["Al", 0.9517, 0.0045, 0.585], ["O", 0.1322, 0.4354, 0.7707], ["O", 0.0432, 0.28, 0.5706], ["Al", 0.4969, 0.2726, 0.215], ["O", 0.9011, 0.6382, 0.4303], ["O", 0.6173, 0.5598, 0.4727], ["O", 0.3512, 0.3154, 0.737], ["Al", 0.5532, 0.5024, 0.8625], ["Al", 0.6376, 0.0587, 0.1745], ["Al", 0.1566, 0.364, 0.9145], ["Al", 0.3083, 0.7951, 0.4137], ["O", 0.1224, 0.61, 0.9829], ["O", 0.8869, 0.4167, 0.6584], ["O", 0.2083, 0.6724, 0.416], ["Al", 0.8993, 0.4976, 0.3566], ["O", 0.7506, 0.4459, 0.0559], ["Al", 0.6206, 0.5054, 0.3338], ["Al", 0.4907, 0.8389, 0.6127], ["O", 0.4201, 0.3377, 0.1024], ["O", 0.3388, 0.5218, 0.5794], ["Er", 0.1905, 0.8305, 0.7073], ["Er", 0.7773, 0.2972, 0.2386], ["O", 0.7653, 0.5063, 0.2707], ["O", 0.341, 0.844, 0.5636], ["Al", 0.378, 0.4808, 0.0565], ["Al", 0.9206, 0.7961, 0.6912], ["O", 0.046, 0.7761, 0.5973], ["O", 0.5643, 0.3462, 0.901], ["O", 0.443, 0.7939, 0.3428], ["O", 0.8174, 0.6735, 0.6794], ["O", 0.7543, 0.0141, 0.8106], ["Al", 0.2314, 0.5241, 0.4737], ["O", 0.8277, 0.894, 0.589], ["Al", 0.0473, 0.6927, 0.4675], ["O", 0.0745, 0.968, 0.2136], ["Al", 0.4049, 0.2655, 0.6025], ["O", 0.0167, 0.7511, 0.8096], ["O", 0.5182, 0.9677, 0.2034], ["Er", 0.952, 0.5409, 0.0567], ["O", 0.2764, 0.7949, 0.1398], ["O", 0.2268, 0.6427, 0.7613], ["O", 0.942, 0.5385, 0.8621], ["Er", 0.4039, 0.2385, 0.9081], ["O", 0.9702, 0.9504, 0.7454], ["Al", 0.2215, 0.0459, 0.9253], ["O", 0.8459, 0.8863, 0.2338], ["O", 0.5298, 0.9365, 0.7267], ["Al", 0.8944, 0.0918, 0.8111], ["O", 0.163, 0.905, 0.886], ["Al", 0.8544, 0.0398, 0.2999], ["O", 0.2604, 0.5382, 0.1506], ["O", 0.26, 0.9392, 0.3454], ["O", 0.1133, 0.0178, 0.5612], ["O", 0.5535, 0.6967, 0.6235], ["O", 0.5421, 0.5644, 0.2177], ["Al", 0.0445, 0.4212, 0.6407], ["Al", 0.0975, 0.9884, 0.3867], ["Al", 0.7893, 0.8487, 0.0875], ["Al", 0.1613, 0.43, 0.226], ["O", 0.9862, 0.0629, 0.9364], ["Al", 0.6981, 0.087, 0.9342], ["O", 0.1424, 0.1461, 0.3738], ["O", 0.6921, 0.7225, 0.0988], ["Er", 0.7196, 0.7278, 0.5222], ["O", 0.9028, 0.1583, 0.2034], ["O", 0.791, 0.2194, 0.908], ["O", 0.1928, 0.2781, 0.1959], ["Er", 0.6785, 0.0366, 0.6322], ["Al", 0.9932, 0.8282, 0.2368], ["O", 0.8915, 0.141, 0.6595], ["O", 0.046, 0.3695, 0.0238], ["Al", 0.1461, 0.1728, 0.5262], ["O", 0.9158, 0.8249, 0.0077], ["O", 0.938, 0.0398, 0.4279]]}, "run_times": ["r²SCAN and HSE06 on the channel in our DFT code, 2 runs (3 to 12 atoms): 24 to 45 s each on 16 vCPUs (AMD EPYC, Intel Xeon).", "melt and quench of the film with PET-MAD, 16 runs (152 atoms): 2,171 to 4,158 s each on 4 vCPUs (AMD EPYC).", "relaxation of the sheet on the film with PET-MAD and D3, 16 runs (188 atoms): 579 to 1,018 s each on 4 vCPUs (AMD EPYC).", "r²SCAN+rVV10 relaxation of the stack in our DFT code, 16 runs (188 atoms): 88 to 176 s each on 16 vCPUs (AMD EPYC, Intel Xeon).", "melt, quench and vibrations of the glass with PET-MAD, on its energy's gradient, 6 runs (115 atoms): 2,101 to 4,535 s each on 4 vCPUs (AMD EPYC, Intel Xeon).", "r²SCAN relaxation of the glass in our DFT code, 6 runs (115 atoms): 203 to 601 s each on 16 vCPUs (AMD EPYC, Intel Xeon).", "levels of the glass in our DFT code, once with HSE06 and twice with dielectric-dependent PBE0, 6 runs (115 atoms): 159 to 315 s each on 16 vCPUs (AMD EPYC, Intel Xeon)."]}